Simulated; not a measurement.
{"formula": "Sr4Ti3TaO12", "space_group": "Im-3m", "property": "orbital make-up of the electronic states", "method": {"name": "r²SCAN+U (U = 1.4 eV on Ti), with Löwdin's projections of the states", "program": "our DFT code", "known_error": "In our tests on eleven compounds of Cr to Ni, VASP's U, which acts on other orbitals than our DFT code's, gave the d states 1 to 9 points more of the valence edge, in one made the lowest empty state another band's, and moved the d states' centre up by up to 0.4 eV and the anion's p down by up to 0.6 in the five where those were compared, while another choice of orbitals often changes a share by 10 to 60% of itself."}, "notes": ["Our DFT code projects the states on free atoms' orbitals, made orthogonal by Löwdin's method, and our own script averages over energy, so counts and shares are approximate.", "A shell's centre is the mean energy of the middle 80% of its filled states, over all its element's atoms, and its marks are the means around their 10% and 90% points. Its count includes its share of the bonds, so a formally empty shell has one too.", "What a shell has below the lowest energy that is counted, as in the 2s bands of N, O and F, is left out, so its count can be short.", "Energies are from the Fermi level, and states are counted down to −12 eV. A shell may have gaps between its marks, so its centre is a mean and needn't be a level. Weight in a distant band can pull a mark far out, and the centre too.", "The U lowers the filled states of the shell that it acts on and raises the empty ones, so these figures depend on its size.", "Densities of states are of both spins, and are converged to about 5%, except beside narrow peaks and in dips. Those at the Fermi level are averaged over about 0.1 eV, so beside a steep edge they take in its tail.", "The rest of the states lies in shells that aren't named, such as most elements' outer s, or in no orbital, as between the atoms. Most metals' empty p shells aren't projected on, so their neighbours' counts and shares take in part of that weight.", "The empty d shell of Sr is projected on for the shares, and not for the counts.", "The d shell of Sr is wide enough to take in part of the neighbours' states, so its weight at the Fermi level can be too high.", "These states are calculated without spin–orbit coupling, which would split Ta 5d.", "The remaining notes are on the crystal's structure and ground state.", "r²SCAN+U can choose the wrong magnetic order, or give one to a crystal that really has none."], "caution": "The crystal's structure or ground state is in some doubt; see the notes after the results.", "values": {"filled_shells": {"Ti 3d": {"electrons_per_atom": 2.0, "centre_eV": -5.72, "lower_mark_eV": -7.4, "upper_mark_eV": -1.3}, "Ta 5d": {"electrons_per_atom": 2.5, "centre_eV": -7.18, "lower_mark_eV": -8.1, "upper_mark_eV": -4.1}, "O 2p": {"electrons_per_atom": 5.1, "centre_eV": -5.39, "lower_mark_eV": -7.4, "upper_mark_eV": -3.7}}, "states_at_the_fermi_level_per_eV_per_atom": 0.15, "mean_states_per_eV_per_atom_in_ranges_from_the_fermi_level": {"−1.5 to 0 eV": 0.033, "−0.3 to 0 eV": 0.12, "0 to 0.3 eV": 0.22, "0 to 1.5 eV": 0.42}, "shares_at_the_fermi_level_percent": {"Ti 3d": 77, "Ta 5d": 13, "O 2p": 6, "Sr 4d": 3, "the rest": 1}, "states_at_the_fermi_level_per_eV_per_atom_of_its_element": {"Sr 4d": 0.022, "Ti 3d": 0.78, "Ta 5d": 0.39, "O 2p": 0.016}}, "structure": {"cell": {"a": 7.894}, "sites": [["Sr", "8c", 0.25, 0.25, 0.25], ["Ti", "6b", 0, 0.5, 0.5], ["Ta", "2a", 0, 0, 0], ["O", "12d", 0.25, 0, 0.5], ["O", "12e", 0.2496, 0, 0]], "relaxed_in": "r²SCAN+U (U = 1.4 eV on Ti)", "starting_structure": "a guess, made by putting other elements into another crystal's structure, and relaxing or resizing it with learned potentials"}, "ground_state": {"method": "r²SCAN+U", "program": "our DFT code", "energy_above_hull_meV_per_atom": 3, "magnetic_order": "ferromagnetic"}, "notes_on_the_results": {"notes": ["Within 1.5 eV of the Fermi level the density of states, per eV and atom and averaged over about 0.1 eV, is highest (0.77) at +1.45 eV. Unaveraged, it is under 0.002, as in a gap or a very light band, from about −3.13 to −0.58 eV.", "The remaining notes are on the crystal's structure and ground state.", "The electrons with a U may settle in several states, and this is the lowest that a search found in this cell.", "The ground state's Fermi level lies about 0.6 eV above a gap of about 2.5 eV, with 1 electron between them for every 20 atoms.", "The crystal comes out as a metal with its U, which suits insulators: a U favours moments, and an order of charges or orbitals that would open a gap can be missed."]}, "run_times": {"this_property": ["Our DFT code, r²SCAN+U single point with density of states, 2 runs (20 atoms, 7×7×7 k-mesh, 12×12×12 k-mesh for the density of states, spin-polarised): 34 to 39 s each on 16 vCPUs (AMD EPYC).", "Of these, the runs added for the analysis of the shells (methods run: r²SCAN+U) used 9.1 vCPU-minutes.", "Of these, the runs added for the analysis of the Fermi level (methods run: r²SCAN+U) used 10 vCPU-minutes.", "A calculation may also rest on runs that weren't added for it."]}}